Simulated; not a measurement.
{"formula": "Ca4Al6O12Te", "space_group": "I-43m", "property": "surface energy and band edges", "of": {"face": "(1 1 0)", "terminations": ["2 Al, with 2 O at 0.24 Å beneath it as cut", "Ca2O2Te, with 2 Al at 1.62 Å beneath it as cut"]}, "method": {"name": "r²SCAN on a slab", "program": "dft"}, "notes": ["The cut breaks 3.4 Al–O (1.75 Å), 3.4 Ca–O (2.28 Å) and 1.7 Ca–Te (3.12 Å) bonds per nm², besides 3.4 Ca–O (3.09 Å) contacts, for the two new faces together.", "The slab's two sides differ, so its energy and stress are their means, and any pair of numbers is in the order of the terminations.", "The slab is bare and stoichiometric. A learned potential (PET-OMat) chose its cut.", "The values leave out spin–orbit coupling.", "The remaining notes are on the crystal's structure and ground state.", "The gap in r²SCAN is typically 20 to 30% too narrow, by our tests.", "With spin–orbit coupling a gap in r²SCAN is usually too narrow, so it needn't be nearer the real one than the gap without."], "caution": "Some of these results are doubtful; see the notes after them.", "values": {"mean_surface_energy_J_per_m2": null, "ionisation_energy_eV": null, "electron_affinity_eV": null}, "structure": {"cell": {"a": 9.161}, "sites": [["Ca", "8c", 0.1968, 0.1968, 0.1968], ["Al", "12d", 0.25, 0.5, 0], ["O", "24g", 0.1504, 0.1504, 0.4371], ["Te", "2a", 0, 0, 0]], "relaxed_in": "r²SCAN", "starting_structure": "a calculated one from the Materials Project", "slab": {"atoms": 69, "thickness_A": 19.4, "surface_cell": {"a": 7.93, "b": 7.93, "gamma": 109.5}}}, "ground_state": {"method": "r²SCAN", "program": "dft", "energy_above_hull_meV_per_atom": 0, "magnetic_order": "none"}, "notes_on_the_results": {"notes": ["As cut, the slab has an electric field inside, from a polar cut or from charge that passes between its sides, and it wasn't relaxed. Another termination of this face needn't have one. Such a field tilts a slab's levels, and makes its energy depend on its thickness. So its figures are unreliable, and none is given as a value."], "on_the_method": {"known_error": "None applies, since it gives no value."}}, "run_times": {"this_property": ["The learned potential PET-OMat, first guess at the structure, which DFT may not use (23 atoms): 10 s on 4 vCPUs (AMD EPYC).", "The learned potential PET-OMat, screening and relaxations of candidate slabs, 6 runs: from 2.1 min (at most 128 atoms, 1 face) to 8.2 min (at most 128 atoms, 7 faces) on 16 vCPUs (AMD EPYC), summing to 23 min.", "r²SCAN single point, 20 runs: from 32 s (69 atoms, 9 k-points, cell with vacuum) to 9.7 min (138 atoms, 24 k-points, cell with vacuum) on 16 vCPUs (AMD EPYC), summing to 54 min.", "r²SCAN single point, 6 runs (23 atoms): from 10 s (54 k-points) to 5.0 min (539 k-points) on 4 vCPUs, summing to 7.6 min.", "r²SCAN relaxation in a fixed cell (69 atoms, 4 k-points, cell with vacuum, 15 steps): 7 s on one H100 GPU.", "r²SCAN relaxation in a fixed cell (115 atoms, 4 k-points, cell with vacuum, 9 steps): 95 s on 16 vCPUs (AMD EPYC).", "r²SCAN single point with band energies (115 atoms, 9 k-points, bands at 12 k-points, cell with vacuum): 2.0 min on 16 vCPUs (AMD EPYC).", "r²SCAN single point with band energies (23 atoms, 3×3×3 k-mesh, bands at 1 k-point): 11 s on 4 vCPUs (AMD EPYC).", "HSE06 single point with band energies (23 atoms, 3×3×3 k-mesh, bands at 1 k-point): 37 s on 16 vCPUs (AMD EPYC).", "Together these used 22 vCPU-hours and 7 s of an H100.", "These runs were for 8 cuts of its faces together."]}}